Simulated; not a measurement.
{"formula": "CaMg2", "space_group": "P6_3/mmc", "property": "barrier to an atom's migration", "of": {"atom": "Mg", "mechanism": "interstitial", "path": "the easiest"}, "method": {"name": "r²SCAN in a supercell, on paths from nudged elastic bands in the learned potential PET-MAD", "program": "The DFT code, with UPET 0.3.1 and ASE 3.30 for the paths", "known_error": "For self-interstitials in our tests, plain r²SCAN was within 0.06 eV of the measured barrier in four pure metals, and 0.8 eV above it in platinum."}, "notes": ["The barrier is the least energy, above the lowest form of one isolated interstitial, at which the hops that were found join into an endless path. The energy to make the interstitial, its binding to other defects, and zero-point motion are left out.", "The supercell has 96 atoms and repeats every 12.5 Å, with the crystal's lattice held. The interstitial is neutral, since the crystal is a metal.", "The potential's own figures, the hops' lengths, the neighbours at the saddle and the size corrections come from structures that the learned potential PET-MAD relaxed and DFT didn't. The potential was trained on r²SCAN.", "Each energy has its own size correction, for the strain between the defect and its periodic copies, which the potential finds in a cell of 288 atoms.", "The limiting hop is that of DFT's path, and needn't be the one that sets the potential's own barrier.", "An element's sites are numbered in the order in which the structure lists them.", "The search follows a limited number of forms and hops, and can miss a lower path.", "Fixed settings of the search for hops, unless a run says otherwise: BFGS relaxes the defect's forms to 0.015 eV/Å or for 150 steps, whichever comes first. Each hop is first relaxed halfway along, in up to 5 of the roomiest ways past the atoms in between. Only hops that may bear on a barrier, and a few more, get a band, by one of those ways. Another way gets one only if its middle lies below that band's top, so a lower way can be missed. A band starts with 5 to 9 images between its ends, and has springs of 1 eV/Å² and the improved tangent. FIRE moves it to 0.3 eV/Å or for 25 steps, and then, with its top image climbing and looser limits for the others, to 0.04 eV/Å or for 80 steps. A band that passes a resting place is split there. A top image that hasn't settled is then moved on its own, by BFGS. A hop is given up if its ends relax to other places, if over 0.12 eV/Å is left on its top image, or if an atom jumps over 2.2 Å between images. In a larger cell BFGS relaxes each form and saddle to 0.01 eV/Å or for 110 steps, with a saddle kept from moving along its unstable mode, or along its band if none is found. It counts as lost there if its fastest atom's distance to one of its 4 nearest neighbours changes by over 0.3 Å. Any band still running 120 minutes into the search is stopped, and so is any relaxation at 180 minutes.", "Fixed settings of the denser bands in PET-MAD: up to 12 hops that still have no saddle, and may decide the easiest path or the barrier that was asked for, get such bands from two starts, and keep the lower. Those have 7 to 35 images between their ends, whatever number the run has set, and springs of 5 eV/Å². FIRE moves them whole for up to 250 steps, and only then do their top images climb, by BFGS. They are given up 220 minutes into the search, and in this potential the search's other two limits on time are 180 minutes longer than usual.", "Fixed settings of DFT's correction of a hop: it takes up to 10 quasi-Newton steps, which start from the potential's force constants and move no atom over 0.2 Å. They end once the next is predicted to change the energy by under 0.02 eV, or 0.06 after the last that is allowed, and that change is added. A saddle whose first forces reach 0.15 eV/Å (rms) is also tested by a step off it, if any step is left."], "structure": {"cell": {"a": 6.232, "c": 10.083}, "sites": [["Ca", "4f", "1/3", "2/3", 0.0619], ["Mg", "2a", 0, 0, 0], ["Mg", "6h", 0.8315, 0.663, 0.25]], "relaxed_in": "r²SCAN", "starting_structure": "a measured one from the Crystallography Open Database"}, "values": {"barrier_eV": 0.11, "path_crosses_the_crystal": "along c", "hops_calculated_in_DFT": [{"between": "form B and form B", "length_Å": 1.66, "direction": "along a", "saddle_above_the_lowest_form_eV": 0.08}, {"between": "form A and form B", "length_Å": 2.34, "saddle_above_the_lowest_form_eV": 0.09}, {"between": "form B and form B", "atoms_move_by_Å": [2.12, 2.12], "saddle_above_the_lowest_form_eV": 0.09}, {"between": "form B and form B", "atoms_move_by_Å": [2.12, 2.12], "saddle_above_the_lowest_form_eV": 0.09}, {"between": "form B and form C", "atoms_move_in_step": false, "atoms_move_by_Å": [1.32, 1.21], "saddle_above_the_lowest_form_eV": 0.11}, {"between": "form B and form C", "atoms_move_by_Å": [1.31, 1.28], "saddle_above_the_lowest_form_eV": 0.11}, {"between": "form A and form C", "atoms_move_by_Å": [2.79, 1.28], "saddle_above_the_lowest_form_eV": 0.12}, {"between": "form B and form B", "length_Å": 1.19, "saddle_above_the_lowest_form_eV": 0.12}, {"between": "form B and form B", "length_Å": 2.63, "saddle_above_the_lowest_form_eV": 0.17}], "energy_above_the_lowest_form_eV": {"form A": 0.0, "form B": 0.08, "form C": 0.08}, "neighbours_of_the_atom_that_moves_fastest_at_the_saddle": {"at_the_limiting_saddle": "3 Mg at 2.69 to 2.92 Å and 2 Ca at 2.87 Å", "nearest_other_atom_there": "Mg at 3.49 Å"}, "size_correction_in_the_barrier_eV": -0.01, "by_the_learned_potential_alone": {"barrier_eV": 0.13, "energies_along_the_limiting_hop_without_size_correction_eV": [0.11, 0.13, 0.14, 0.13, 0.11, 0.13, 0.12]}}, "ground_state": {"method": "r²SCAN", "program": "dft", "energy_above_hull_meV_per_atom": 0, "magnetic_order": "none"}, "notes_on_the_results": {"notes": ["As the potential relaxes it, without DFT, the interstitial can rest in several forms. Form A is at (0.21, 0.42, 0.25), with 4 Mg at 2.72 to 3.17 Å and 2 Ca at 2.90 Å. Form B, which is 0.09 eV higher, is at (0.33, 0.03, 0.06), with 3 Mg at 2.69 to 3.13 Å and 2 Ca at 2.92 Å. Form C, which is 0.09 eV higher, is a pair of Mg atoms 2.61 Å apart, in place of one on a site of Mg1. Form D, which is 0.17 eV higher, is at (0.10, 0.55, 0.25), with 3 Mg at 2.72 to 3.14 Å and 2 Ca at 2.89 Å.", "For the lowest interstitial, the limiting saddle, the other forms and the other saddles, DFT's energy is that of a structure which the potential relaxed and DFT didn't, since DFT's forces on it were already small.", "On the potential's interstitial and saddle, r²SCAN found forces of 0.02 eV/Å (rms), for which the change from relaxing, under 0.02 eV, was only estimated.", "Of 30 candidate hops, the potential has a finished band for 15. The search dropped 8 of the 30 beforehand, for lying over about 5 eV halfway or for sliding to another resting place. With no correction for the cell's size, it has the limiting hop's top at 0.14 eV. The lowest hops that this calculation left to the potential are one from form B to form B, of 2.22 Å along a, with its top at 0.14 eV; one from form A to form D, of 1.23 Å along ⟨1 −1 0⟩, at 0.14 eV; one from form C to form C, in which the interstitial only turns in place, 2 atoms moving by 1.39 and 1.38 Å, at 0.16 eV. Those with no finished band include one from form B to form D, in which 2 atoms move, by 2.17 and 2.12 Å, whose roughly relaxed middle lies at 0.22 eV.", "Joining hops into one network in all three directions takes 0.17 eV, by a calculation that rests partly on structures which only the potential relaxed.", "In the supercell the potential has 0.13 eV for the saddle that limits its own easiest path, and on the same structures, with no atom moved, a second potential, PET-OMat, has 0.11 eV."]}, "run_times": {"this_property": ["The learned potential PET-MAD, relaxations and nudged elastic bands for an interstitial's hops, then single points of the smaller cell in PET-OMat (97 atoms, at least 15 paths, minima and saddles relaxed again with 289 atoms): 26 min on 16 vCPUs (AMD EPYC).", "The learned potential PET-MAD, finite-difference Hessian to precondition DFT's steps, 12 runs (97 atoms): 62 s to 2.0 min each on 4 vCPUs, summing to 17 min.", "r²SCAN single point, 12 runs (97 atoms, 32 k-points): 2.1 to 3.5 min each on 16 vCPUs (AMD EPYC), summing to 34 min.", "Together these used 17 vCPU-hours."]}}